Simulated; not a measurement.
{"formula": "TiNF", "space_group": "Pmmn", "property": "one free layer's structure and bands, and the energy to peel it off the crystal", "method": {"name": "r²SCAN+rVV10, with HSE06 for the gap that is marked so", "program": "dft", "known_error": "In our tests its exfoliation energies lay within the wide scatter of measurements for three crystals and 35% under the one measurement for a fourth, the gaps of 11 monolayers were on average a fifth narrower than tunnelling spectra give on a substrate (which itself narrows them), and the ionisation energies of three dichalcogenides were within 0.15 eV of the usual values on a substrate, so that with the narrow gaps their affinities came out 0.4 to 0.6 eV too large, while wide-gap BN's ionisation energy was 1.5 eV too small. Those tests were all without HSE06."}, "notes": ["The layer's values leave out spin–orbit coupling.", "The shortest contact between the crystal's layers is F–F.", "The layer was relaxed with about 14 Å of vacuum between its images, keeping its symmetry, and wasn't tested for distortions or unstable vibrations. Its cell is converged to about 0.3% by its stress, with any steps made between relaxations in fixed cells.", "The space group and the ground state are the bulk crystal's, as are the sizes of the errors in the later notes, though their warnings about the method hold for the layer too."], "caution": "Some of these results are doubtful; see the notes after them.", "structure": {"free_layer": {"layer_group_in_its_standard_setting": "pmmn", "cell": {"a": 3.034, "b": 3.933, "gamma": 90.0}, "columns": ["element", "x", "y", "height_Å"], "atoms": [["Ti", 0.75, 0.75, -0.813], ["Ti", 0.25, 0.25, 0.813], ["N", 0.75, 0.25, -0.483], ["N", 0.25, 0.75, 0.483], ["F", 0.25, 0.75, -2.137], ["F", 0.75, 0.25, 2.137]], "relaxed_in": "r²SCAN+rVV10"}, "bulk_crystal": {"origin_choice": 2, "cell": {"a": 3.049, "b": 3.927, "c": 5.692}, "sites": [["Ti", "2a", 0.25, 0.25, 0.1435], ["N", "2b", 0.25, 0.75, 0.082], ["F", "2b", 0.25, 0.75, 0.6233]], "relaxed_in": "r²SCAN+rVV10", "starting_structure": "a calculated one from the Materials Project"}}, "values": {"exfoliation_energy_meV_per_Å2": 24.5, "exfoliation_energy_meV_per_atom": 49, "layer_band_gap_eV": 0.98, "layer_gap_is_direct": true, "layer_valence_top_at": "Γ", "layer_conduction_bottom_at": "Γ", "layer_band_gap_hse06_eV": 1.77, "layer_ionisation_energy_eV": 6.59, "layer_electron_affinity_eV": 5.61, "layer_magnetic_order": "none", "layer_thickness_between_outermost_nuclei_Å": 4.27, "layer_strain_when_freed_percent": {"least": -0.5, "greatest": 0.2}, "layer_spacing_in_the_crystal_Å": 5.69, "shortest_contact_between_layers_Å": 2.85}, "ground_state": {"method": "r²SCAN+rVV10", "program": "dft", "energy_above_hull_meV_per_atom": 60, "magnetic_order": "none"}, "notes_on_the_results": {"notes": ["Where the edges lie is less sure than the gap, since other valleys may come close.", "In HSE06, by the DFT code, at the same positions and without spin–orbit coupling, the layer's gap is 1.77 eV, direct or nearly so. The crystal's gap in HSE06 is 1.71 eV.", "The remaining notes are on the crystal's structure and ground state.", "The crystal's relaxation moved far from the starting structure.", "Another structure of this formula, one built by analogy with a form of ZrNF, in space group P4/nmm, lies 22 meV per atom below the crystal.", "At its size, the gap in r²SCAN+rVV10 is typically 20 to 40% too narrow, by our tests, and can be under half the real one."]}, "run_times": {"this_property": ["r²SCAN+rVV10 single point, 9 runs (6 atoms): from 7 s to 13 s (both of those: 560 k-points) on 4 vCPUs, summing to 93 s.", "r²SCAN+rVV10 relaxation in a fixed cell, 4 runs (6 atoms, 80 k-points, cell with vacuum): from 10 s (4 steps) to 13 s (6 steps) on 4 vCPUs, summing to 45 s.", "r²SCAN+rVV10 single point with band energies (6 atoms, 80 k-points, bands at 133 k-points, cell with vacuum): 6 s on 16 vCPUs (AMD EPYC).", "r²SCAN+rVV10 single point with band energies (6 atoms, 80 k-points, bands at 8 k-points, cell with vacuum): 9 s on 4 vCPUs (Intel Xeon).", "HSE06 single point with band energies, 2 runs (6 atoms, bands at 2 k-points): 12 s (315 k-points) and 13 s (70 k-points) on 16 vCPUs (AMD EPYC).", "Together these used 18 vCPU-minutes."]}}